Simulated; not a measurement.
{"formula": "Sr2BiNiO6", "space_group": "P2_1/c", "property": "orbital make-up of the electronic states", "method": {"name": "r²SCAN+U (U = 2.4 eV on Ni), with Löwdin's projections of the states", "program": "our DFT code", "known_error": "In our tests on eleven compounds of Cr to Ni, VASP's U, which acts on other orbitals than our DFT code's, gave the d states 1 to 9 points more of the valence edge, in one made the lowest empty state another band's, and moved the d states' centre up by up to 0.4 eV and the anion's p down by up to 0.6 in the five where those were compared, while another choice of orbitals often changes a share by 10 to 60% of itself."}, "notes": ["Our DFT code projects the states on free atoms' orbitals, made orthogonal by Löwdin's method, and our own script averages over energy, so counts and shares are approximate.", "A shell's centre is the mean energy of the middle 80% of its filled states, over all its element's atoms, and its marks are the means around their 10% and 90% points. Its count includes its share of the bonds, so a formally empty shell has one too.", "What a shell has below the lowest energy that is counted, as in the 2s bands of N, O and F, is left out, so its count can be short.", "Energies are from the Fermi level, and states are counted down to −12 eV, or −17 for Bi 6s. A shell may have gaps between its marks, so its centre is a mean and needn't be a level. Weight in a distant band can pull a mark far out, and the centre too.", "The U lowers the filled states of the shell that it acts on and raises the empty ones, so these figures depend on its size.", "Densities of states are of both spins, and are converged to about 5%, except beside narrow peaks and in dips. Those at the Fermi level are averaged over about 0.1 eV, so beside a steep edge they take in its tail.", "The rest of the states lies in shells that aren't named, such as most elements' outer s, or in no orbital, as between the atoms. Most metals' empty p shells aren't projected on, so their neighbours' counts and shares take in part of that weight.", "The empty d shell of Sr is projected on for the shares, and not for the counts.", "The d shell of Sr is wide enough to take in part of the neighbours' states, so its weight at the Fermi level can be too high.", "These states are calculated without spin–orbit coupling, which would split Bi 6p.", "The remaining notes are on the crystal's structure and ground state.", "r²SCAN+U can choose the wrong magnetic order, or give one to a crystal that really has none."], "caution": "The crystal's structure or ground state is in some doubt; see the notes after the results.", "values": {"filled_shells": {"Bi 6s": {"electrons_per_atom": 1.0, "centre_eV": -9.37, "lower_mark_eV": -9.7, "upper_mark_eV": -6.6}, "Bi 6p": {"electrons_per_atom": 1.1, "centre_eV": -4.52, "lower_mark_eV": -5.8, "upper_mark_eV": -2.0}, "Ni 3d": {"electrons_per_atom": 8.0, "centre_eV": -3.6, "lower_mark_eV": -5.3, "upper_mark_eV": -1.2}, "O 2p": {"electrons_per_atom": 5.1, "centre_eV": -2.27, "lower_mark_eV": -5.1, "upper_mark_eV": -0.9}}, "states_at_the_fermi_level_per_eV_per_atom": 0.023, "mean_states_per_eV_per_atom_in_ranges_from_the_fermi_level": {"−1.5 to 0 eV": 0.86, "−0.3 to 0 eV": 0.018, "0 to 0.3 eV": 0.079, "0 to 1.5 eV": 0.095}, "shares_at_the_fermi_level_percent": {"O 2p": 69, "Ni 3d": 22, "Bi 6s": 3, "Sr 4d": 1, "Bi 6p": 1, "the rest": 5}, "states_at_the_fermi_level_per_eV_per_atom_of_its_element": {"Sr 4d": 0.001, "Bi 6s": 0.006, "Bi 6p": 0.002, "Ni 3d": 0.049, "O 2p": 0.026}}, "structure": {"cell": {"a": 5.609, "b": 5.583, "c": 9.873, "beta": 123.05}, "sites": [["Sr", "4e", 0.2645, 0.0285, 0.7538], ["Bi", "2a", 0, 0, 0], ["Ni", "2d", 0.5, 0, 0.5], ["O", "4e", 0.1843, 0.0053, 0.2464], ["O", "4e", 0.2651, 0.7047, 0.0365], ["O", "4e", 0.3323, 0.2264, 0.0347]], "relaxed_in": "r²SCAN+U (U = 2.4 eV on Ni)", "starting_structure": "a calculated one from the Alexandria database"}, "ground_state": {"method": "r²SCAN+U", "program": "our DFT code", "energy_above_hull_meV_per_atom": 57, "magnetic_order": "ferromagnetic"}, "notes_on_the_results": {"notes": ["Within 1.5 eV of the Fermi level the density of states, per eV and atom and averaged over about 0.1 eV, is highest (1.70) at −0.95 eV. It stays above half of that from −2.23 to −0.73 eV, which reaches beyond those 1.5 eV. Within 1.5 eV of the Fermi level it is lowest (0.015) at −0.10 eV.", "The remaining notes are on the crystal's structure and ground state.", "The gap depends on the magnetic order: on the k-points of the final runs in r²SCAN+U, an order with opposed spins at +6.9 meV per Ni has a gap of about 0.6 eV, where the given order has none.", "The electrons with a U may settle in several states, and this is the lowest that a search found in this cell.", "The crystal comes out as a metal with its U, which suits insulators: a U favours moments, and an order of charges or orbitals that would open a gap can be missed."]}, "run_times": {"this_property": ["Our DFT code, r²SCAN+U single point with density of states, 2 runs (20 atoms, 245 k-points, 1,152-point k-mesh for the density of states, spin-polarised): 5.1 to 5.4 min each on 16 vCPUs (Intel Xeon).", "Of these, the runs added for the analysis of the shells (methods run: r²SCAN+U) used 81 vCPU-minutes.", "Of these, the runs added for the analysis of the Fermi level (methods run: r²SCAN+U) used 87 vCPU-minutes.", "A calculation may also rest on runs that weren't added for it."]}}